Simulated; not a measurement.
{"formula": "Ca3IBr5", "space_group": "Cmmm", "property": "electric field gradients and quadrupole couplings", "method": {"name": "r²SCAN+rVV10", "program": "dft", "known_error": "In our tests on 74 crystals, 83 quadrupole couplings of various elements lay typically 10% from the measured ones, and within 25% four times in five, though small ones can be far off."}, "notes": ["The gradients are for atoms at rest. Vzz is the tensor's principal value of largest size. A coupling is the size of eQVzz/h, for the isotope's tabulated quadrupole moment Q (Stone, IAEA, INDC(NDS)-0833, 2021). A site's number counts its element's sites in the structure's order.", "Spin–orbit coupling is left out, which can move the gradients at and beside I. In our tests it moved some heavy elements' by next to nothing, and Bi's in Bi₂Se₃ by over half.", "The remaining notes are on the crystal's structure and ground state.", "The gap of a halide in r²SCAN+rVV10 is typically 25 to 35% too narrow, by our tests.", "With spin–orbit coupling a gap in r²SCAN+rVV10 is usually too narrow, so it needn't be nearer the real one than the gap without."], "caution": "Some of these results are doubtful; see the notes after them.", "values": {"sites": {"Ca1": {"Vzz_1e21_V_per_m2": -0.66, "asymmetry": 0.39, "isotope": "43Ca", "quadrupole_coupling_size_MHz": 0.648, "highest_NQR_line_MHz": 0.137}, "Ca2": {"Vzz_1e21_V_per_m2": 0.64, "asymmetry": 0.51, "isotope": "43Ca", "quadrupole_coupling_size_MHz": 0.636, "highest_NQR_line_MHz": 0.133}, "Ca3": {"Vzz_1e21_V_per_m2": -0.83, "asymmetry": 0.01, "isotope": "43Ca", "quadrupole_coupling_size_MHz": 0.815, "highest_NQR_line_MHz": 0.175}, "Ca4": {"Vzz_1e21_V_per_m2": -0.38, "asymmetry": 0.43, "isotope": "43Ca", "quadrupole_coupling_size_MHz": 0.371, "highest_NQR_line_MHz": 0.078}, "I": {"Vzz_1e21_V_per_m2": -16.0, "asymmetry": 0.86, "isotope": "127I", "quadrupole_coupling_size_MHz": 266, "highest_NQR_line_MHz": 71.9}, "Br1": {"Vzz_1e21_V_per_m2": -11.1, "asymmetry": 0.38, "Vzz_axis": "along b", "isotope": "79Br", "quadrupole_coupling_size_MHz": 83.2, "highest_NQR_line_MHz": 42.6}, "Br2": {"Vzz_1e21_V_per_m2": -10.2, "asymmetry": 0.48, "Vzz_axis": "along a", "isotope": "79Br", "quadrupole_coupling_size_MHz": 76.5, "highest_NQR_line_MHz": 39.7}, "Br3": {"Vzz_1e21_V_per_m2": -11.5, "asymmetry": 0.49, "Vzz_axis": "along a", "isotope": "79Br", "quadrupole_coupling_size_MHz": 85.8, "highest_NQR_line_MHz": 44.5}, "Br4": {"Vzz_1e21_V_per_m2": -10.9, "asymmetry": 0.38, "Vzz_axis": "at 87° to its shortest bond (to Ca)", "isotope": "79Br", "quadrupole_coupling_size_MHz": 81.2, "highest_NQR_line_MHz": 41.5}}}, "structure": {"cell": {"a": 9.512, "b": 29.643, "c": 4.386}, "sites": [["Ca", "2a", 0, 0, 0], ["Ca", "2c", 0.5, 0, 0.5], ["Ca", "4i", 0, 0.3368, 0], ["Ca", "4j", 0, 0.1763, 0.5], ["I", "4i", 0, 0.1033, 0], ["Br", "4h", 0.1984, 0, 0.5], ["Br", "4i", 0, 0.2384, 0], ["Br", "4i", 0, 0.435, 0], ["Br", "8q", 0.1968, 0.3316, 0.5]], "relaxed_in": "r²SCAN+rVV10", "starting_structure": "a calculated one from the Alexandria database"}, "ground_state": {"method": "r²SCAN+rVV10", "program": "dft", "energy_above_hull_meV_per_atom": 24, "magnetic_order": "none"}, "notes_on_the_results": {"notes": ["By Löwdin's projections, Br1's p orbital along the axis of Vzz holds 1.90 electrons, and the two across it 1.81 each on average; Br3's p orbital along the axis of Vzz holds 1.90 electrons, and the two across it 1.81 each on average; Br4's p orbital along the axis of Vzz holds 1.90 electrons, and the two across it 1.81 each on average. These counts move charge from anions to cations, so they compare only between sites with like neighbours, and to about 0.03 electron. In our tests an imbalance of under 0.2 electron followed the gradient poorly.", "Where the asymmetry is near 1, Vzz's sign and axis say little."]}, "run_times": {"this_property": ["r²SCAN+rVV10 single point with electric field gradients (18 atoms, 80 k-points): 15 s on 16 vCPUs (Intel Xeon).", "r²SCAN+rVV10 single point (18 atoms, 80 k-points): 18 s on 16 vCPUs (Intel Xeon).", "Together these used 8.8 vCPU-minutes."]}}